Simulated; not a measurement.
{"formula": "YMg7Ag5", "space_group": "Imm2", "property": "Bader charges", "method": {"name": "r²SCAN, with Bader's analysis of an all-electron density by linearised augmented plane waves (LAPW), on the structure that was relaxed by PAW", "program": "The DFT code, after a first analysis in the DFT code", "known_error": "LAPW is used since a first analysis by PAW showed a very flat density between the atoms. There a small change of the density can create, remove or multiply the electrons outside the atoms, and the DFT code warns that even a small error or strain can change an atom's charge by over 1 e. We give no figure for LAPW's own error, and these values are for one functional, one volume and one k-mesh, and for its default basis. A larger basis can still change or remove a faint maximum."}, "notes": ["Sites are numbered by element in the order of the structure's list, and are given only where an element's atoms differ by 0.05 e or more.", "A Bader charge is not an oxidation state: in a salt it's usually smaller, and in an alloy it also counts how the atoms share the space.", "Our own script averages the atoms' charges, and gives any maximum of the density on a bond between two like atoms of a non-metal or metalloid to those atoms.", "Electrons between the atoms, as in an electride, count as an atom's unless the density has a maximum there."], "structure": {"cell": {"a": 5.59, "b": 9.759, "c": 9.629}, "sites": [["Y", "2a", 0, 0, 0], ["Mg", "2a", 0, 0, 0.3362], ["Mg", "2a", 0, 0, 0.6503], ["Mg", "2b", 0, 0.5, 0.2733], ["Mg", "4d", 0, 0.2962, 0.4988], ["Mg", "4d", 0, 0.3452, 0.9831], ["Ag", "2b", 0, 0.5, 0.7084], ["Ag", "8e", 0.2481, 0.2542, 0.2433]], "relaxed_in": "r²SCAN", "starting_structure": "a calculated one from the Alexandria database"}, "values": {"mean_charges_e": {"Y": 1.49, "Mg": 1.24, "Ag": -2.04}, "charges_of_unlike_sites_e": {"Mg1": 1.21, "Mg2": 1.03, "Mg3": 1.3, "Mg4": 1.35, "Mg5": 1.23, "Ag1": -1.56, "Ag2": -2.16}, "mean_basin_volumes_Å3": {"Y": 20.0, "Mg": 9.7, "Ag": 35.0}}, "ground_state": {"method": "r²SCAN", "program": "dft", "energy_above_hull_meV_per_atom": 36, "magnetic_order": "none"}, "notes_on_the_results": {"notes": ["LAPW finds no maxima of the density that belong to no atom, but a small change of the density could create some.", "A run by PAW on the same build, with a cutoff of 700 eV, has no electrons outside the atoms, and the same charges within 0.01 e."]}, "run_times": {"this_property": ["r²SCAN single point with Bader charges (13 atoms, 375 k-points): 20 s on 16 vCPUs (AMD EPYC).", "r²SCAN all-electron LAPW single point with Bader charges (13 atoms, 375 k-points): 15 min on 4 vCPUs (Intel Xeon).", "r²SCAN single point with Bader charges (13 atoms, 375 k-points, 700 eV cutoff): 1.9 min on 4 vCPUs (Intel Xeon).", "Together these used 72 vCPU-minutes."]}}